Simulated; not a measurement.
{"material": "amorphous Al₈₈Ti₁₂ oxide", "family": "amorphous high-κ oxides", "design": {"base": "Al", "second": "Ti", "second_percent": 12, "third": null, "third_percent": 0, "fourth": null, "fourth_percent": 0, "nitrogen": 0}, "nominal_atomic_percent": {"Al": 34.38, "O": 60.94, "Ti": 4.69}, "method": "One cell of this glass, which learned potentials quenched from the melt and DFT then relaxed. One cell's values scatter about the glass's. Springs kept the hot anions from pairing. So fast a quench leaves more disorder than a real glass has, and the composition may really crystallise or unmix. VASP then calculated the cells in r²SCAN+rVV10 at one k-point, without spin. A cell counts as relaxed if no force is over 0.15 eV/Å. A learned potential proposes how the ions follow a strain or a field, and directions in which it slides are pinned. That can leave one cell's modulus a fifth too high. The moduli are Voigt's averages, an upper bound. Neighbours are counted within 1.32 times the cation's usual distance to its three nearest anions, and their means are over the cations. The mean bond length averages each kind of bond's median. The formation energy is from the elements' crystals and molecules, whose runs had their own cutoff and k-meshes, with no correction. The electrons' responses are plain r²SCAN's. The spectrum is of independent electrons on a finer mesh, with the empty bands raised by HSE06's shift. Tauc's line is fitted where α is 30,000 to 200,000 per cm, and no gap is given where it ends well below the cells' lowest transitions. The index is at 633 nm, from ε∞ in a finite field, with that spectrum's dispersion.", "check_against_measurements": {"summary": "Against measurements on dense films and bulk glasses of oxides and oxynitrides, this method's mean error, and its root-mean-square error in a change, were: density 1% low and 5% (45 cases); Young's modulus 18% low and 21% (29 cases); index 1% high and 3% (34 cases); dielectric constant κ 3% low and 37% (76 cases); Tauc gap 13% low and 23% (31 cases, and 1 with no value). Over amorphous materials of all sorts, they were 1% high and 2% for 50 bond lengths, and 1% high and 13% for 53 coordination numbers. No formation energy or thermal conductivity was compared.", "properties": {"density": {"bar": "met", "least_change_taken_as_resolved": "12%"}, "Young's modulus": {"bar": "missed, with an error in a change of 21% (23% among films), against a bar of 11% and 64% for predicting no change", "least_change_taken_as_resolved": "26%"}, "refractive index": {"bar": "missed, with an error in a change of 4.1% among films, against a bar of 3.5% and 19% for predicting no change", "least_change_taken_as_resolved": "7%"}, "dielectric constant κ": {"bar": "missed, with an error in a change of 37% (45% among films), against a bar of 15% and 90% for predicting no change", "least_change_taken_as_resolved": "57%"}, "Tauc gap": {"bar": "missed, with an error in a change of 23%, against a bar of 9% and 39% for predicting no change", "least_change_taken_as_resolved": "26%"}, "mean bond length": {"bar": "missed, with an error in a change of 2.7% among films, against a bar of 2% and 22% for predicting no change", "least_change_taken_as_resolved": "4%"}, "mean coordination number": {"bar": "missed, with an error in a change of 13% (15% among films), against a bar of 10% and 69% for predicting no change", "least_change_taken_as_resolved": "17%"}}}, "atoms_in_the_cell": {"Al": 34, "O": 61, "Ti": 5}, "density_g_per_cm3": 3.352, "youngs_modulus_gpa": 182.694, "mean_coordination": 4.744, "mean_bond_length_angstrom": 1.831, "formation_energy_ev_per_atom": -3.244, "static_dielectric_constant": 9.804, "refractive_index": 1.789, "tauc_gap_ev": 4.295, "bulk_modulus_gpa": 138.436, "shear_modulus_gpa": 71.362, "electronic_dielectric_constant": 3.128, "hse06_gap_between_levels_at_gamma_ev": 4.288, "failures": [], "structure_from_the_learned_potential": {"cubic_cell_side_angstrom": 10.197, "positions_angstrom": {"Al": [[5.787, 0.581, 3.623], [8.621, 4.857, 8.042], [1.146, 9.727, 3.027], [5.823, 4.849, 8.744], [6.54, 4.993, 5.795], [8.656, 3.634, 0.412], [7.695, 0.621, 6.369], [2.583, 7.292, 3.293], [8.106, 7.775, 9.277], [10.083, 1.897, 4.839], [1.213, 5.76, 6.915], [9.409, 8.5, 1.055], [1.344, 7.108, 9.797], [2.628, 1.176, 5.211], [4.144, 9.378, 1.641], [8.117, 7.217, 3.443], [1.946, 4.386, 4.452], [3.84, 5.281, 1.029], [4.609, 2.929, 4.737], [0.369, 5.728, 2.132], [2.581, 8.568, 7.284], [7.012, 5.694, 1.109], [5.146, 7.333, 3.259], [3.195, 3.468, 7.434], [7.605, 3.248, 3.395], [7.418, 7.681, 6.767], [0.187, 2.507, 7.548], [9.891, 9.567, 8.19], [0.254, 1.191, 0.376], [4.266, 6.346, 6.134], [8.361, 0.167, 3.433], [9.508, 5.005, 4.965], [1.04, 4.372, 9.643], [7.454, 0.757, 0.599]], "O": [[0.233, 0.931, 8.777], [2.604, 6.935, 6.66], [4.165, 1.133, 4.153], [9.558, 3.523, 8.96], [9.89, 10.124, 4.456], [8.807, 1.96, 3.569], [0.344, 3.693, 4.313], [2.958, 9.997, 6.215], [8.162, 6.998, 0.662], [8.421, 9.332, 7.141], [7.005, 0.619, 2.272], [3.945, 3.484, 1.247], [8.996, 1.803, 6.414], [3.93, 6.643, 2.145], [8.49, 6.661, 7.815], [1.556, 2.2, 1.036], [5.391, 5.684, 0.2], [10.005, 8.267, 9.402], [0.251, 6.443, 5.593], [0.748, 5.857, 8.619], [3.152, 3.363, 3.767], [8.621, 8.7, 2.681], [8.128, 9.483, 10.141], [4.532, 3.569, 8.683], [3.935, 7.112, 4.526], [0.782, 8.864, 6.974], [2.624, 8.077, 9.063], [0.612, 7.256, 1.28], [1.772, 5.673, 3.248], [4.01, 0.946, 1.384], [6.551, 7.923, 8.429], [7.121, 0.098, 4.766], [6.102, 2.534, 3.916], [10.173, 4.498, 0.937], [4.441, 8.805, 7.523], [8.322, 7.738, 5.138], [3.785, 1.031, 8.845], [8.842, 1.88, 0.657], [1.218, 1.914, 6.063], [4.694, 6.03, 7.928], [7.812, 4.459, 4.736], [6.15, 6.742, 5.885], [2.625, 8.901, 2.334], [1.756, 3.259, 8.416], [0.248, 9.992, 1.482], [9.3, 5.942, 3.315], [6.178, 0.913, 7.156], [6.623, 6.524, 2.806], [9.829, 4.408, 6.719], [7.528, 4.765, 9.675], [2.317, 5.481, 0.209], [1.709, 1.144, 3.59], [5.234, 9.084, 3.032], [7.577, 4.1, 1.845], [1.207, 8.242, 4.077], [2.387, 4.555, 6.187], [3.841, 2.241, 6.302], [6.249, 1.79, 10.057], [4.889, 4.575, 5.456], [4.933, 8.648, 0.294], [6.969, 4.434, 7.372]], "Ti": [[4.566, 2.182, 10.04], [10.14, 8.325, 5.402], [4.761, 7.729, 8.986], [4.472, 0.5, 7.284], [2.877, 2.142, 2.256]]}}, "structure_relaxed_by_dft": {"cubic_cell_side_angstrom": 10.185, "positions_angstrom": {"Al": [[5.779, 0.578, 3.621], [8.61, 4.853, 8.03], [1.137, 9.711, 3.025], [5.823, 4.836, 8.733], [6.528, 4.986, 5.781], [8.646, 3.628, 0.408], [7.687, 0.624, 6.368], [2.576, 7.284, 3.281], [8.088, 7.779, 9.26], [10.079, 1.895, 4.825], [1.2, 5.752, 6.908], [9.395, 8.489, 1.045], [1.339, 7.108, 9.785], [2.624, 1.171, 5.21], [4.15, 9.365, 1.646], [8.11, 7.207, 3.43], [1.947, 4.379, 4.441], [3.835, 5.279, 1.022], [4.607, 2.917, 4.738], [0.371, 5.72, 2.124], [2.574, 8.558, 7.278], [7.004, 5.689, 1.107], [5.143, 7.314, 3.278], [3.195, 3.469, 7.422], [7.595, 3.242, 3.387], [7.399, 7.672, 6.75], [0.19, 2.504, 7.536], [9.886, 9.559, 8.175], [0.26, 1.19, 0.374], [4.243, 6.328, 6.131], [8.353, 0.167, 3.428], [9.496, 4.998, 4.953], [1.038, 4.374, 9.626], [7.442, 0.761, 0.6]], "O": [[0.235, 0.934, 8.764], [2.592, 6.921, 6.67], [4.16, 1.123, 4.159], [9.548, 3.523, 8.942], [9.885, 10.109, 4.443], [8.798, 1.957, 3.563], [0.345, 3.688, 4.307], [2.944, 9.984, 6.222], [8.152, 6.991, 0.657], [8.414, 9.321, 7.131], [6.995, 0.615, 2.27], [3.947, 3.484, 1.244], [8.99, 1.802, 6.405], [3.93, 6.63, 2.149], [8.464, 6.653, 7.807], [1.572, 2.184, 1.032], [5.386, 5.679, 0.197], [9.991, 8.26, 9.386], [0.251, 6.439, 5.578], [0.734, 5.86, 8.609], [3.154, 3.352, 3.766], [8.613, 8.692, 2.676], [8.11, 9.473, 10.129], [4.528, 3.56, 8.669], [3.915, 7.107, 4.531], [0.781, 8.853, 6.961], [2.619, 8.083, 9.055], [0.608, 7.249, 1.278], [1.772, 5.662, 3.237], [4.031, 0.946, 1.402], [6.535, 7.93, 8.408], [7.115, 0.102, 4.766], [6.092, 2.53, 3.903], [10.166, 4.485, 0.938], [4.435, 8.79, 7.507], [8.306, 7.73, 5.127], [3.761, 1.01, 8.854], [8.836, 1.878, 0.651], [1.22, 1.915, 6.055], [4.687, 6.019, 7.919], [7.802, 4.458, 4.722], [6.134, 6.732, 5.87], [2.625, 8.9, 2.336], [1.762, 3.26, 8.409], [0.246, 9.979, 1.475], [9.295, 5.939, 3.309], [6.174, 0.908, 7.167], [6.615, 6.508, 2.801], [9.822, 4.413, 6.707], [7.519, 4.754, 9.661], [2.314, 5.485, 0.201], [1.706, 1.141, 3.588], [5.233, 9.065, 3.041], [7.572, 4.096, 1.841], [1.2, 8.222, 4.067], [2.379, 4.549, 6.178], [3.838, 2.235, 6.302], [6.243, 1.798, 10.039], [4.876, 4.564, 5.455], [4.932, 8.641, 0.294], [6.962, 4.428, 7.357]], "Ti": [[4.554, 2.175, 10.027], [10.122, 8.308, 5.399], [4.755, 7.715, 8.979], [4.466, 0.492, 7.286], [2.884, 2.135, 2.259]]}}, "run_times": ["melt and quench on the learned potential PET-MAD-S 1.6, 4 runs (100 atoms): 3,130 to 3,321 s each on 4 vCPUs (Intel Xeon).", "r²SCAN+rVV10 relaxation in VASP, 6 runs (97 to 100 atoms): 308 to 1,126 s each on 16 vCPUs (AMD EPYC).", "r²SCAN response to a field in VASP, 4 runs (97 to 100 atoms): 614 to 1,057 s each on 16 vCPUs (AMD EPYC, Intel Xeon).", "r²SCAN+rVV10 force constants in VASP, 4 runs (97 to 100 atoms): 489 to 650 s each on 16 vCPUs (AMD EPYC, Intel Xeon).", "r²SCAN+rVV10 elastic constants in VASP, 6 runs (97 to 100 atoms): 659 to 1,119 s each on 16 vCPUs (AMD EPYC, Intel Xeon).", "HSE06 levels in VASP, 4 runs (97 to 100 atoms): 71 to 108 s each on 16 vCPUs (AMD EPYC, Intel Xeon).", "r²SCAN optical spectrum in VASP, 4 runs (97 to 100 atoms): 251 to 524 s each on 16 vCPUs (AMD EPYC, Intel Xeon).", "melt and quench on the learned potential PET-MAD-S 1.6 (with VASP's single points, to correct its pressure), 2 runs (97 atoms): 5,460 to 5,465 s each on 4 vCPUs (AMD EPYC)."]}